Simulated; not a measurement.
{"formula": "Rb2PbCuF6", "space_group": "I4/m", "property": "effective masses", "method": {"name": "r²SCAN without spin–orbit coupling or phonons, as the bare bands' conductivity masses, averaged over each edge's carriers at 300 K", "program": "The DFT code and BoltzTraP2 26.3.1"}, "notes": ["A carrier's mass is the harmonic mean over directions.", "The distance to the next band is the least at one k-point, among the states within 0.1 eV of the edge.", "The masses are averaged over magnetic domains.", "Spin–orbit coupling on its heavy atoms can change the masses markedly.", "The moments are held in their order, which a real crystal may have lost at 300 K. Another order, even of nearly the same energy, can halve or double a heavy mass.", "Values are capped at 50 mₑ. A heavier mass is only rough, and the interpolation's noise can make it far too light.", "The remaining notes are on the crystal's structure and ground state.", "r²SCAN can choose the wrong magnetic order, or give one to a crystal that really has none."], "caution": "Some of these results are doubtful; see the notes after them.", "structure": {"cell": {"a": 6.033, "c": 9.469}, "sites": [["Rb", "4d", 0, 0.5, 0.25], ["Pb", "2a", 0, 0, 0], ["Cu", "2b", 0, 0, 0.5], ["F", "4e", 0, 0, 0.2525], ["F", "8h", 0.231, 0.3294, 0]], "relaxed_in": "r²SCAN", "starting_structure": "a calculated one from the Open Quantum Materials Database"}, "values": {"electron_mass_mₑ": 10, "electron_masses_by_direction_mₑ": {"in the ab plane": 6.8, "along c": "over 50"}, "electron_density_of_states_mass_mₑ": 13, "effective_density_of_conduction_states_at_300_K_per_cm3": 1.2e+21, "distance_to_the_next_conduction_band_of_its_spin_eV": 2.98, "hole_mass_mₑ": 1.8, "hole_masses_by_direction_mₑ": {"in the ab plane": 4.2, "along c": 0.81}, "hole_density_of_states_mass_mₑ": 2.2, "effective_density_of_valence_states_at_300_K_per_cm3": 8.2e+19, "distance_to_the_next_valence_band_of_its_spin_eV": 0.58}, "ground_state": {"method": "r²SCAN", "program": "dft", "energy_above_hull_meV_per_atom": 39, "magnetic_order": "antiferromagnetic"}, "notes_on_the_results": {"notes": ["Electrons: 6.80 mₑ in the ab plane and 1200 along c, with a harmonic mean of 10.2. Their density-of-states mass, with all bands and valleys, is 13.4 mₑ. At the edge's own wavevector, the next band of its spin lies 3.14 eV higher. Among the states within 0.1 eV of the edge, that vertical distance falls to about 2.98 eV.", "The gap of these bands, 1.18 eV, is well under HSE06's, 3.80, but HSE06 can overstate the gaps of such compounds, so either may be the nearer.", "The magnetic cell is twice as large as the crystal's primitive cell. That folds the bands, so the next band can be the same one, brought from another wavevector.", "The remaining notes are on the crystal's structure and ground state.", "Without a U, the gap in r²SCAN of a compound with moments on an open d shell can be several times too narrow."], "on_the_method": {"known_error": "We have no test on magnets or on bands as narrow as its electrons', whose masses depend strongly on the functional, and whose real carriers often hop as small polarons."}}, "run_times": {"this_property": ["r²SCAN single point with band energies, 5 runs (20 atoms, 108 k-points, spin-polarised): from 36 s (bands at 262 k-points) to 73 s (bands at 320 k-points) on 16 vCPUs (Intel Xeon), summing to 4.5 min.", "BoltzTraP2, band interpolation and Boltzmann transport (20 atoms, 4 bands, 608 irreducible k-points): 7 s on 4 vCPUs (AMD EPYC).", "Together these used 73 vCPU-minutes."]}}